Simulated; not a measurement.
{"formula": "Na3CrH7", "space_group": "Cm", "property": "magnetic ordering temperature, exchange couplings and magnons", "method": {"name": "r²SCAN fit to collinear orders' energies, with a classical Monte Carlo", "program": "The DFT code and UppASD 6.0.2", "known_error": "On insulators in our tests, it came within a quarter of the measured ordering temperature for 8 of 17, and was mostly too high."}, "notes": ["The couplings are from the energies of collinear orders, with the relaxed crystal held. 10 runs were made, in cells of up to 22 atoms. The k-meshes have 36 to 60 points.", "They are fitted to E = −Σ J e·e over pairs of unit vectors, so a positive J favours parallel spins. There are 5 couplings, out to 7.5 Å, which take in those of longer bonds. They have as many terms as there are energies, so nothing tests the fit.", "The magnons are from linear spin-wave theory without anisotropy.", "The Curie–Weiss temperature is much rougher than an ordering temperature, and can have the wrong sign where couplings compete.", "A coupling's neighbours are the number of such pairs that an atom of its first site has, on average.", "With the same couplings, quantum spins S would have mean-field and Curie–Weiss temperatures (S + 1)/S times as large as these classical ones.", "For Cr, Mn, Fe and Ni, r²SCAN's couplings are about 1.2 to 2.2 times too strong (judging by Alaei et al., arXiv:2504.15764). Classical spins order too low, which partly hides that in the temperature.", "The remaining notes are on the crystal's structure and ground state.", "r²SCAN can choose the wrong magnetic order, or give one to a crystal that really has none."], "caution": "The crystal's structure or ground state is in some doubt; see the notes after the results.", "structure": {"cell": {"a": 7.519, "b": 7.734, "c": 5.337, "beta": 133.93}, "sites": [["Na", "2a", 0, 0, 0], ["Na", "4b", 0.0214, 0.2566, 0.5096], ["Cr", "2a", 0.5173, 0, 0.9888], ["H", "2a", 0.259, 0, 0.9118], ["H", "2a", 0.3348, 0, 0.5474], ["H", "2a", 0.7008, 0, 0.4322], ["H", "4b", 0.2159, 0.3818, 0.0313], ["H", "4b", 0.4514, 0.2071, 0.9722]], "relaxed_in": "r²SCAN", "starting_structure": "a calculated one from the Alexandria database"}, "values": {"neel_temperature_K": 27, "mean_field_temperature_K": 38, "curie_weiss_temperature_K": -38, "model_keeps_the_order": true, "magnon_bandwidth_meV": 10, "fastest_magnon_speed_km_per_s": 5.7, "slowest_magnon_speed_km_per_s": 2.3, "mean_spins_with_what_they_induce_μB": {"Cr": 2.0}, "chief_couplings": [{"pair": "Cr–Cr", "distance_Å": 5.34, "neighbours": 2, "spins": "parallel", "J_meV": 0.07}, {"pair": "Cr–Cr", "distance_Å": 5.39, "neighbours": 4, "spins": "opposed", "J_meV": -2.05}, {"pair": "Cr–Cr", "distance_Å": 5.42, "neighbours": 2, "spins": "parallel", "J_meV": -0.04}, {"pair": "Cr–Cr", "distance_Å": 5.45, "neighbours": 4, "spins": "opposed", "J_meV": -0.4}, {"pair": "Cr–Cr", "distance_Å": 7.52, "neighbours": 2, "spins": "parallel", "J_meV": 0.01}]}, "ground_state": {"method": "r²SCAN", "program": "dft", "energy_above_hull_meV_per_atom": 34, "magnetic_order": "antiferromagnetic"}, "notes_on_the_results": {"notes": ["All of one atom's couplings add up to: Cr +9.87 meV. In such a sum each counts as positive where it favours this order. In the model, parallel spins lie 9.8 meV per spin above this order, with the structure held.", "In the model this order is stable against every small turn, so no spiral, canting or other order lies lower.", "The remaining notes are on the crystal's structure and ground state.", "Another structure of this formula, one built by analogy with a form of Na₃RuH₇, in space group P4_2/mnm, lies 18 meV per atom below the crystal.", "Without a U, the gap in r²SCAN of a compound with moments on an open d shell can be several times too narrow."]}, "run_times": {"this_property": ["r²SCAN single point, 6 runs (22 atoms, 36 k-points, spin-polarised): 13 to 19 s each on 4 vCPUs (Intel Xeon), summing to 99 s.", "r²SCAN single point, 4 runs (22 atoms, 60 k-points, spin-polarised): 5 to 17 s each on 16 vCPUs, summing to 44 s.", "UppASD, classical Heisenberg Monte Carlo temperature scan with the model's ground state and spin waves (2 spins and 14 couplings per cell, supercells of some thousands of spins): 14 s on 16 vCPUs (Intel Xeon).", "Together these used 22 vCPU-minutes."]}}